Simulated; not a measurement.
{"formula": "Rb2PbCdCl6", "space_group": "Fm-3m", "property": "relaxed structure and formation energy", "method": {"name": "r²SCAN+rVV10", "program": "dft"}, "notes": ["A learned potential took the relaxation's first steps, and DFT finished it. No distortion of lower symmetry was looked for, except any that an order of spins or orbitals brings, so the crystal may be unstable against one.", "The values with spin–orbit coupling rest on a further run, with no atom moved. All the others leave it out. In our tests on four compounds of Pb, formation energies lay 0.12 eV per atom below measured enthalpies on average without the coupling, and 0.03 below with it.", "The hull is built from a list of measured and predicted phases of these elements, in the same method. Most of those were relaxed by a learned potential and then loosely by DFT, which in a few left the potential's cell as it was.", "Without spin–orbit coupling, which lowers free atoms of Tl, Pb, Bi and Po, the cohesive energy is too high.", "The formation energy is relative to bcc Rb, fcc Pb, hcp Cd and Cl₂ molecules.", "Our list of phases has no other structure of this formula, so none was compared.", "Without spin–orbit coupling, the gap in r²SCAN+rVV10 of a halide of Tl or Pb is typically about 10% too narrow.", "With spin–orbit coupling a gap in r²SCAN+rVV10 is usually too narrow, so it needn't be nearer the real one than the gap without."], "structure": {"cell": {"a": 10.778}, "sites": [["Rb", "8c", 0.25, 0.25, 0.25], ["Pb", "4a", 0, 0, 0], ["Cd", "4b", 0.5, 0.5, 0.5], ["Cl", "24e", 0.2598, 0, 0]], "relaxed_in": "r²SCAN+rVV10", "before_relaxation": {"source": "a calculated one from the Alexandria database", "space_group": "Fm-3m", "cell": {"a": 10.973}, "sites": [["Rb", "8c", 0.25, 0.25, 0.25], ["Pb", "4a", 0, 0, 0], ["Cd", "4b", 0.5, 0.5, 0.5], ["Cl", "24e", 0.2594, 0, 0]]}}, "values": {"formation_energy_eV_per_atom": -1.769, "energy_above_hull_meV_per_atom": 56, "cohesive_energy_eV_per_atom": 3.17, "band_gap_eV": 2.96, "gap_is_direct": false, "least_direct_gap_eV": 3.82, "density_g_per_cm3": 3.73, "volume_Å3_per_atom": 31.3, "magnetic_order": "none", "formation_energy_with_spin_orbit_eV_per_atom": -1.738, "band_gap_with_spin_orbit_eV": 2.72, "least_direct_gap_with_spin_orbit_eV": 3.55, "dimensions_of_bonding": 3, "is_polar": false, "nearest_neighbours_Å": {"Cd–Cl": 2.59, "Pb–Cl": 2.8, "Rb–Cl": 3.81}, "neighbours": {"Rb": "12 Cl at 3.81 Å [RbCl₁₂ cuboctahedron]", "Pb": "6 Cl at 2.80 Å [PbCl₆ octahedron]", "Cd": "6 Cl at 2.59 Å [CdCl₆ octahedron]", "Cl": "1 Cd at 2.59 Å, 1 Pb at 2.80 Å (Cd–Cl–Pb 180°) and 4 Rb at 3.81 Å"}, "lowest_mixture_of_other_formulas": [{"formula": "RbCdCl3", "space_group": "Pnma", "share_of_atoms": 0.417, "formation_energy_eV_per_atom": -1.829, "structure_is_from": "the Materials Project"}, {"formula": "RbPb2Cl5", "space_group": "P2_1/c", "share_of_atoms": 0.4, "formation_energy_eV_per_atom": -1.698, "structure_is_by_analogy": true}, {"formula": "Rb4CdCl6", "space_group": "R-3c", "share_of_atoms": 0.183, "formation_energy_eV_per_atom": -2.092, "structure_is_from": "the Materials Project"}], "energy_above_that_mixture_meV_per_atom": 56}, "notes_on_the_results": {"notes": ["Through its 6 Cl, Pb shares corners with 6 Cd. Through its 6 Cl, Cd shares corners with 6 Pb. That count leaves out Rb.", "No moments survive from a start with parallel spins.", "The band gap is indirect, from X to L. The least direct gap lies at a point near k = (0.7, 0.41, 0.34). Here k is in the reciprocal axes of the conventional cell."], "on_the_method": {"known_error": "On compounds with a large volume per atom in our tests, it missed measured formation enthalpies by 0.06 eV per atom and volumes by 1.7% on average. Its competing phases and elements may have used any of our builds. Put on one zero, their energies agreed within 0.13 meV per atom in nine of ten, but about one magnetic run in fifty ended in another state."}}, "run_times": {"relaxation_and_ground_state": ["The learned potential PET-MAD, first guess at the structure, which DFT may not use (10 atoms): 13 s on 4 vCPUs (AMD EPYC).", "r²SCAN+rVV10 single point, 2 runs (10 atoms, 3×3×3 k-mesh): 8 s and 11 s (spin-polarised) on 4 vCPUs (Intel Xeon).", "r²SCAN+rVV10 relaxation (10 atoms, 3×3×3 k-mesh, 5 steps): 15 s on 4 vCPUs (Intel Xeon).", "r²SCAN+rVV10 relaxation (10 atoms, 5×5×5 k-mesh, 2 steps): 4 s on 16 vCPUs (Intel Xeon).", "r²SCAN+rVV10 single point with band energies, 3 runs (10 atoms, 3×3×3 k-mesh): from 9 s (bands at 7 k-points) to 13 s (bands at 22 k-points) on 4 vCPUs (Intel Xeon), summing to 32 s.", "r²SCAN+rVV10+SOC single point with band energies, 2 runs (10 atoms, 3×3×3 k-mesh): 9 s (bands at 9 k-points) and 14 s (with a search for the band edges over many further k-points) on 16 vCPUs (Intel Xeon).", "Together these used 12 vCPU-minutes."]}}